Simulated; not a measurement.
{"material": "amorphous Mg₂₈Ta₂₆Hf₂₄Al₂₂ oxide", "family": "amorphous high-κ oxides", "design": {"base": "Ta", "second": "Hf", "second_percent": 24, "third": "Al", "third_percent": 22, "fourth": "Mg", "fourth_percent": 28, "nitrogen": 0}, "nominal_atomic_percent": {"Al": 8.03, "Hf": 8.76, "Mg": 10.22, "O": 63.5, "Ta": 9.49}, "method": "One cell of this glass, which learned potentials quenched from the melt and DFT then relaxed. One cell's values scatter about the glass's. Springs kept the hot anions from pairing. So fast a quench leaves more disorder than a real glass has, and the composition may really crystallise or unmix. VASP then calculated the cells in r²SCAN+rVV10 at one k-point, without spin. A cell counts as relaxed if no force is over 0.15 eV/Å. A learned potential proposes how the ions follow a strain or a field, and directions in which it slides are pinned. That can leave one cell's modulus a fifth too high. The moduli are Voigt's averages, an upper bound. Neighbours are counted within 1.32 times the cation's usual distance to its three nearest anions, and their means are over the cations. The mean bond length averages each kind of bond's median. The formation energy is from the elements' crystals and molecules, whose runs had their own cutoff and k-meshes, with no correction. The electrons' responses are plain r²SCAN's. The spectrum is of independent electrons on a finer mesh, with the empty bands raised by HSE06's shift. Tauc's line is fitted where α is 30,000 to 200,000 per cm, and no gap is given where it ends well below the cells' lowest transitions. The index is at 633 nm, from ε∞ in a finite field, with that spectrum's dispersion.", "check_against_measurements": {"summary": "Against measurements on dense films and bulk glasses of oxides and oxynitrides, this method's mean error, and its root-mean-square error in a change, were: density 1% low and 5% (45 cases); Young's modulus 18% low and 21% (29 cases); index 1% high and 3% (34 cases); dielectric constant κ 3% low and 37% (76 cases); Tauc gap 13% low and 23% (31 cases, and 1 with no value). Over amorphous materials of all sorts, they were 1% high and 2% for 50 bond lengths, and 1% high and 13% for 53 coordination numbers. No formation energy or thermal conductivity was compared.", "properties": {"density": {"bar": "met", "least_change_taken_as_resolved": "12%"}, "Young's modulus": {"bar": "missed, with an error in a change of 21% (23% among films), against a bar of 11% and 64% for predicting no change", "least_change_taken_as_resolved": "26%"}, "refractive index": {"bar": "missed, with an error in a change of 4.1% among films, against a bar of 3.5% and 19% for predicting no change", "least_change_taken_as_resolved": "7%"}, "dielectric constant κ": {"bar": "missed, with an error in a change of 37% (45% among films), against a bar of 15% and 90% for predicting no change", "least_change_taken_as_resolved": "57%"}, "Tauc gap": {"bar": "missed, with an error in a change of 23%, against a bar of 9% and 39% for predicting no change", "least_change_taken_as_resolved": "26%"}, "mean bond length": {"bar": "missed, with an error in a change of 2.7% among films, against a bar of 2% and 22% for predicting no change", "least_change_taken_as_resolved": "4%"}, "mean coordination number": {"bar": "missed, with an error in a change of 13% (15% among films), against a bar of 10% and 69% for predicting no change", "least_change_taken_as_resolved": "17%"}}}, "atoms_in_the_cell": {"Al": 9, "Hf": 9, "Mg": 10, "O": 64, "Ta": 9}, "density_g_per_cm3": 6.467, "youngs_modulus_gpa": 112.608, "mean_coordination": 5.351, "mean_bond_length_angstrom": 1.978, "formation_energy_ev_per_atom": -3.248, "static_dielectric_constant": 19.82, "refractive_index": 1.925, "tauc_gap_ev": 5.079, "bulk_modulus_gpa": 106.671, "shear_modulus_gpa": 42.524, "electronic_dielectric_constant": 3.6, "hse06_gap_between_levels_at_gamma_ev": 5.161, "failures": [], "structure_from_the_learned_potential": {"cubic_cell_side_angstrom": 10.711, "positions_angstrom": {"Al": [[6.569, 10.534, 9.82], [6.985, 10.242, 2.2], [3.427, 7.494, 5.767], [5.33, 1.891, 1.985], [8.89, 5.2, 3.623], [3.65, 3.94, 7.117], [7.58, 4.798, 5.958], [3.823, 9.487, 3.665], [7.89, 2.254, 10.63]], "Hf": [[0.067, 7.056, 9.513], [6.135, 7.445, 4.084], [8.954, 7.876, 1.886], [10.454, 2.842, 4.826], [4.738, 4.424, 4.166], [5.676, 9.61, 6.841], [8.819, 8.015, 7.126], [3.697, 1.268, 9.109], [6.737, 5.105, 0.908]], "Mg": [[0.856, 3.344, 9.457], [8.33, 10.386, 5.172], [7.763, 2.666, 3.122], [8.643, 4.539, 8.539], [2.864, 1.74, 5.65], [4.47, 9.595, 0.981], [3.818, 6.604, 2.108], [1.345, 8.879, 1.325], [6.137, 2.417, 6.624], [7.164, 7.878, 9.977]], "O": [[7.785, 3.945, 10.225], [0.017, 4.566, 3.507], [10.565, 5.041, 8.973], [4.005, 10.383, 7.793], [4.301, 2.307, 7.45], [5.631, 5.783, 2.598], [7.579, 6.079, 4.556], [8.089, 5.96, 7.213], [0.633, 10.588, 3.62], [3.53, 5.695, 0.188], [4.531, 6.396, 4.856], [7.224, 8.514, 5.88], [4.694, 8.263, 2.623], [9.309, 1.368, 0.434], [5.35, 0.096, 2.439], [2.43, 8.651, 4.69], [7.769, 6.818, 0.786], [1.893, 7.116, 2.22], [3.412, 3.617, 5.409], [10.639, 4.325, 6.175], [7.866, 3.133, 7.307], [4.444, 5.134, 8.059], [6.968, 1.767, 1.328], [8.956, 7.838, 9.163], [10.125, 9.434, 1.511], [3.395, 0.422, 4.308], [7.427, 1.236, 9.219], [5.753, 2.824, 3.44], [5.935, 4.178, 5.797], [3.052, 4.727, 2.655], [8.906, 10.174, 7.602], [8.533, 3.803, 4.731], [3.527, 2.102, 1.891], [1.27, 0.742, 6.175], [1.583, 8.98, 7.125], [1.583, 2.346, 4.048], [10.446, 6.606, 0.755], [7.41, 8.615, 2.971], [2.078, 6.67, 8.787], [8.272, 0.254, 3.166], [10.586, 7.055, 7.342], [10.167, 2.139, 8.591], [9.352, 1.385, 5.763], [4.987, 0.444, 10.359], [3.871, 8.431, 10.08], [4.073, 7.832, 7.498], [9.929, 9.08, 5.523], [2.751, 2.809, 10.072], [2.021, 3.925, 7.816], [1.152, 8.668, 10.067], [7.064, 9.593, 0.522], [5.145, 3.642, 0.814], [2.821, 9.936, 2.104], [6.487, 9.214, 8.651], [2.131, 0.144, 9.354], [5.846, 6.413, 9.967], [6.647, 0.55, 6.304], [1.198, 4.312, 0.81], [9.75, 2.228, 3.028], [9.823, 6.695, 3.152], [2.229, 6.199, 6.026], [4.844, 8.891, 5.1], [1.026, 1.095, 1.354], [8.086, 4.468, 2.216]], "Ta": [[0.965, 9.794, 5.418], [9.98, 0.671, 1.982], [8.836, 1.354, 7.643], [1.0, 5.453, 7.162], [0.745, 5.638, 2.118], [2.211, 1.037, 2.848], [3.237, 3.921, 0.867], [4.133, 6.561, 9.179], [2.547, 9.116, 8.709]]}}, "structure_relaxed_by_dft": {"cubic_cell_side_angstrom": 10.68, "positions_angstrom": {"Al": [[6.533, 10.494, 9.785], [6.959, 10.189, 2.208], [3.409, 7.492, 5.727], [5.311, 1.896, 1.979], [8.903, 5.146, 3.631], [3.644, 3.957, 7.083], [7.572, 4.757, 5.953], [3.853, 9.496, 3.631], [7.852, 2.237, 10.597]], "Hf": [[0.067, 7.018, 9.516], [6.144, 7.429, 4.091], [8.986, 7.798, 1.925], [10.445, 2.762, 4.831], [4.734, 4.428, 4.153], [5.647, 9.552, 6.833], [8.8, 7.992, 7.127], [3.693, 1.275, 9.065], [6.721, 5.079, 0.914]], "Mg": [[0.844, 3.335, 9.434], [8.282, 10.331, 5.143], [7.743, 2.641, 3.123], [8.618, 4.514, 8.516], [2.857, 1.768, 5.626], [4.487, 9.563, 0.967], [3.807, 6.603, 2.077], [1.357, 8.852, 1.326], [6.107, 2.398, 6.567], [7.148, 7.847, 9.988]], "O": [[7.761, 3.927, 10.195], [0.032, 4.489, 3.504], [10.541, 5.026, 8.941], [3.999, 10.37, 7.767], [4.272, 2.308, 7.39], [5.591, 5.749, 2.593], [7.57, 6.037, 4.536], [8.077, 5.936, 7.196], [0.623, 10.572, 3.588], [3.525, 5.676, 0.167], [4.524, 6.388, 4.852], [7.2, 8.469, 5.864], [4.71, 8.241, 2.604], [9.263, 1.325, 0.394], [5.326, 0.091, 2.469], [2.427, 8.665, 4.675], [7.756, 6.795, 0.823], [1.904, 7.137, 2.217], [3.371, 3.655, 5.376], [10.601, 4.294, 6.144], [7.82, 3.126, 7.272], [4.459, 5.139, 8.017], [6.946, 1.758, 1.333], [8.931, 7.796, 9.169], [10.101, 9.384, 1.521], [3.381, 0.435, 4.302], [7.369, 1.233, 9.184], [5.734, 2.805, 3.449], [5.909, 4.176, 5.774], [2.948, 4.765, 2.625], [8.882, 10.119, 7.605], [8.52, 3.754, 4.731], [3.514, 2.114, 1.876], [1.191, 0.837, 6.093], [1.557, 9.027, 7.104], [1.605, 2.368, 4.004], [10.451, 6.568, 0.791], [7.423, 8.578, 2.978], [2.089, 6.668, 8.766], [8.249, 0.248, 3.151], [10.57, 7.063, 7.341], [10.119, 2.166, 8.548], [9.263, 1.343, 5.735], [4.962, 0.459, 10.336], [3.884, 8.425, 10.04], [4.054, 7.837, 7.454], [9.892, 9.052, 5.489], [2.745, 2.817, 10.011], [2.023, 3.939, 7.795], [1.152, 8.645, 10.046], [6.995, 9.564, 0.53], [5.135, 3.622, 0.821], [2.83, 9.918, 2.078], [6.465, 9.156, 8.635], [2.124, 0.162, 9.339], [5.839, 6.376, 9.967], [6.627, 0.531, 6.32], [1.187, 4.28, 0.79], [9.727, 2.205, 3.019], [9.857, 6.649, 3.215], [2.196, 6.222, 5.994], [4.844, 8.882, 5.067], [1.013, 1.117, 1.331], [8.073, 4.445, 2.223]], "Ta": [[0.949, 9.793, 5.396], [9.937, 0.655, 1.955], [8.784, 1.336, 7.622], [0.98, 5.441, 7.127], [0.818, 5.587, 2.169], [2.2, 1.036, 2.827], [3.215, 3.897, 0.852], [4.133, 6.556, 9.149], [2.533, 9.1, 8.695]]}}, "run_times": ["melt and quench on the learned potential PET-MAD-S 1.6 (with VASP's single points, to correct its pressure), 6 runs (101 to 104 atoms): 3,559 to 6,380 s each on 4 vCPUs (Intel Xeon).", "r²SCAN+rVV10 relaxation in VASP, 6 runs (101 to 104 atoms): 310 to 1,341 s each on 16 vCPUs (AMD EPYC, Intel Xeon).", "r²SCAN response to a field in VASP, 4 runs (101 to 104 atoms): 719 to 1,993 s each on 16 vCPUs (AMD EPYC, Intel Xeon).", "r²SCAN+rVV10 force constants in VASP, 4 runs (101 to 104 atoms): 396 to 773 s each on 16 vCPUs (AMD EPYC, Intel Xeon).", "r²SCAN+rVV10 elastic constants in VASP, 6 runs (101 to 104 atoms): 601 to 1,327 s each on 16 vCPUs (AMD EPYC, Intel Xeon).", "HSE06 levels in VASP, 4 runs (101 to 104 atoms): 157 to 236 s each on 16 vCPUs (AMD EPYC, Intel Xeon).", "r²SCAN optical spectrum in VASP, 4 runs (101 to 104 atoms): 569 to 696 s each on 16 vCPUs (AMD EPYC, Intel Xeon)."]}